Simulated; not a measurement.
{"formula": "Sc2IrGa", "space_group": "P4/mmm", "property": "phonon-limited electrical resistivity", "method": {"name": "An attempt at harmonic phonons and their coupling to the electrons by linear response in r²SCAN, without spin–orbit coupling", "program": "dft", "known_error": "In our tests, several metals that have been made had an imaginary phonon in PBEsol, and of the 48 that didn't, three had one in r²SCAN."}, "caution": "The crystal's structure or ground state is in some doubt; see the notes after the results.", "values": {"resistivity_300K_microohm_cm": null}, "structure": {"cell": {"a": 3.264, "c": 6.613}, "sites": [["Sc", "2g", 0, 0, 0.2389], ["Ir", "1c", 0.5, 0.5, 0], ["Ga", "1d", 0.5, 0.5, 0.5]], "relaxed_in": "r²SCAN", "starting_structure": "a calculated one from the Open Quantum Materials Database"}, "ground_state": {"method": "r²SCAN", "program": "dft", "energy_above_hull_meV_per_atom": 15, "magnetic_order": "none"}, "notes_on_the_results": {"notes": ["No value is given. In r²SCAN it has an imaginary harmonic phonon, of 3.2i meV at q = (0.5, 0, 0) in the reciprocal axes of the cell that is given. The crystal may distort, or be held by its atoms' own motion, or the functional may be wrong. A mode this small can also come from too few k-points. In that phonon, Ir has 41% of the atoms' mean square displacement, Ga 39% and Sc 19%. That displacement is 81% along c and 19% in the plane of a and b. Of the mean square motion between Ir and its nearest neighbours (Sc), 6% is along the bonds and the rest across them. There were 2 runs, in which the phonons' mesh, the k-points and the Fermi surface's mesh stood for supercells of the following widths. At 12, 35 and 95 Å, some phonons came out imaginary between the calculated wavevectors. At 13, 39 and 117 Å, a calculated phonon was imaginary, at 3.2i meV. Spin–orbit coupling is left out, which may matter with Ir.", "The remaining notes are on the crystal's structure and ground state.", "Learned potentials relaxed some other structures of this formula and put them higher, and DFT didn't calculate them, so one may still be lower."]}, "run_times": {"this_property": ["r²SCAN single point (4 atoms, 128 k-points): 3 s on 4 vCPUs (Intel Xeon Platinum 8488C).", "r²SCAN relaxation, 2 runs (4 atoms, 4 steps): 5 s (512 k-points) and 23 s (2,800 k-points) on 4 vCPUs.", "r²SCAN DFPT electron–phonon coupling with its ground state, Boltzmann resistivity and Eliashberg equations, completed despite an imaginary phonon (4 atoms, 486 k-points, 18-point q-mesh, 9,216-point fine k- and q-mesh): 44 min on 16 vCPUs (Intel Xeon).", "r²SCAN DFPT electron–phonon coupling with its ground state, Boltzmann resistivity and Eliashberg equations, stopped early after an imaginary phonon (4 atoms, 864 k-points, 32-point q-mesh): 94 s on 60 vCPUs (Intel Xeon).", "Together these used 13 vCPU-hours."]}}